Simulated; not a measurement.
{"film": "amorphous In–Ga–Zn oxide (In:Ga:Zn = 2:2:1)", "defect": "one added H", "series": "Added H atoms in amorphous In–Ga–Zn oxide (In:Ga:Zn = 2:2:1), from site to site", "method": "Plane-wave PAW DFT in our DFT code, at the one k-point (¼, ¼, ¼) and at the film's own fixed lattice. r²SCAN found the structures, with the middle of a smooth cutoff at 330 eV in the searches and then at 540 eV. HSE06, DD-PBE0 and HISS are single points at those structures, at 510 eV. DD-PBE0 has 1/ε∞ = 0.278 of exact exchange, by the film's calculated ε∞, and HISS is a double range-separated hybrid. An even number of electrons was relaxed without spin, and then tested for a lower magnetic state in r²SCAN, but in the hybrids only at saddles with a narrow gap. \"HSE06, relaxed\" is no single point, but has each structure converged again in HSE06. At each charge DFT relaxed starting structures about the site, and for a full shell that stayed there a learned potential proposed more. The lowest form at the site was taken, which needn't be the lowest in the cell. Where hops were searched, it then settled, step by step, into any lower minimum that it reaches with its electrons kept, either over less than 0.2 eV or, if that minimum is no hop away, by a way no higher than its lowest hop. Values are for the settled form unless they say otherwise. H was searched throughout one sphere, of radius 3.5 Å about an O, so its forms lie at different places. At +1 it's a hydroxyl. At −1 it was searched as H⁻ on metal, and separately as a hydroxyl beside two electrons that metals trap within 4.2 Å of the H, and a level takes the lower of those in each method unless it says otherwise. That second search mostly began by drawing two metals together as the O between them made way. It had no learned potential, hops or settling, so how fast its form arises is unknown, and charge 0 wasn't started from it. A formation energy has the Fermi level at the conduction edge, counts O from ½O₂ and H from ½H₂ at rest, and has Kumagai and Oba's correction for a charge's images. A level (q/q′) is the Fermi level at which those charges tie. Levels are counted from the same method's conduction edge in the perfect cell, with its atoms at rest, so a negative one is in the gap and a positive one in the band. That edge is at Γ, from a 2×2×2 mesh. Electrons that spread over more than a quarter of the atoms are the band's, and give no value. Atoms' shares and charges, lengths and harmonic wavenumbers are r²SCAN's. A free energy adds the ideal gas and three modes for each atom that comes or goes, and no other change in the film's vibrations or edges. To see whether the glass itself had relaxed, each full shell's form was undone, with any missing O put back in the best of up to 25 holes. A form one hop away wasn't, and may include such a gain. It's the end of one of the lowest few hops, and others may end lower. In, Ga and Zn count as bonded to O within 2.65, 2.35 and 2.5 Å, and to H within 2.45, 2.2 and 2.25. A bond to O is broken or made if it passes that by 0.15 Å on both sides. Coordinates are in Å from the O, the vacant site, the H or the middle of two H.", "film's_making": "The film is modelled by 8 cubic, periodic and stoichiometric cells of 168 atoms, with no surface and no hydrogen of their own. A learned potential cooled each from a melt, at 10 K/ps from 1,900 to 700 K, at no pressure. r²SCAN relaxed the cells to zero pressure, though a cube keeps a shear stress of about 1 GPa, and aged them: it put a vacancy (neutral, and +2) or a proton at each O, or a hydride beside each metal atom, relaxed, undid that and relaxed again, and kept any form that was over 0.04 eV lower with no O–O or metal–metal bond. A wider search can still find lower ones. A sputtered or ALD film isn't made so, and its structure may differ.", "known_errors": "At 34 sites r²SCAN's search was repeated with twice the effort and another seed. Of their 60 forms, 49 kept their energy within 0.05 eV. Seven came out lower, by up to 0.4 eV (about 30% of r²SCAN's gap), and four higher, by up to 0.75. Forms in five compositions were relaxed again in cells eight times as large, in r²SCAN at the lower cutoff and with no new search. Some bare vacancies then gave their electrons to the band, and fell by 0.4 to 1.5 eV (30% of r²SCAN's gap or more), so the small cell can hold forms that a film wouldn't. They were all three neutral ones whose filled level lay within 0.3 eV of the conduction edge, three of 13 from there to 0.7, and seven of nine at +1 within 0.6, but none of 13 deeper forms. With electrons kept at the defect, 39 levels moved by 0.05 eV (root mean square; 4% of that gap), and 81 formation energies by 0.06, but 20 others, in which more than five atoms move over 0.5 Å, by 0.18 (15%). At the same structures, 16 r²SCAN levels differed in VASP by 0.04 eV, and 40 formation energies by 0.07 (root mean squares; 3 and 5% of the gap). From each method's conduction edge, 29 levels lay on average 0.57 eV higher in r²SCAN than in the RPA with G₀W₀'s edge, and 0.40 higher in HSE06 (19 and 14% of G₀W₀'s gap). DD-PBE0's and HISS's differed from the RPA's by 2 and 5% of it (root mean squares), though their gaps are 17% wider. Those tests were made before the hydroxyl was searched at −1. With about twice the starts its energy stayed within 0.05 eV at 17 of 24 sites, fell at six, by up to 0.3 eV (about 25% of r²SCAN's gap), and rose at one, by 0.4. A site then also starts from the whole cell's other minima, which lowered about one in eight, by a median of 0.3 eV and up to 1.2. Others may be missed by as much. In cells eight times as large, 20 forms with two electrons trapped beside one H were relaxed again too. Five of the nine whose filled level lay over r²SCAN's conduction edge or within 0.3 eV of it gave them to the band, but none of 11 deeper ones. With their electrons kept, their levels moved by 0.05 eV (root mean square; 3% of r²SCAN's gap). With the hydroxyl, 13 r²SCAN levels differed in VASP by 0.02 eV (2% of the gap), and 11 lay on average 0.57 eV over the RPA's, HSE06's 0.36 over, DD-PBE0's 0.04 under and HISS's 0.06 over (19, 12, 1 and 2% of G₀W₀'s gap). The correction for images puts its whole charge at the H, which by a model of two point charges lowers its level by about 0.02 eV.", "lab_check": "We found no measured thermodynamic level or formation energy of this defect in an amorphous film, so those and their trends with composition are unchecked. r²SCAN and HSE06 make H a shallow donor in crystalline ZnO, In₂O₃ and β-Ga₂O₃, as H or muonium is observed to be, while DD-PBE0 and HISS put its (+1/−1) level 0.3 eV under β-Ga₂O₃'s conduction edge. In dense amorphous InGaZnO₄ each method makes the lowest H⁺ stabler than the lowest H⁻ up to the conduction edge, in all eight cells, and in HSE06 no neutral atom was stable at any of 58 sites, as measured carriers and muons imply. A hydroxyl beside two trapped electrons, which was searched after that check, is stabler than the cell's lowest H⁺ at the edge in one of them in DD-PBE0 and HISS, and in none in r²SCAN or HSE06. With no bar set, H⁻'s filled level there (at the 50 or so sites where it stood out from the valence band) was on average 27% shallower in HSE06 than a measured state that grows with H but may be OH's, and 3 to 6% deeper in HISS and DD-PBE0. Five of hydrogen's harmonic wavenumbers in crystalline ZnO and In₂O₃ were 5.3% from measured ones in r²SCAN (root mean square, with the stretches' anharmonicity taken out), which just misses our bar of 5%. HSE06's gap of amorphous InGaZnO₄ is 21% under measured ones, and DD-PBE0's and HISS's are 8 to 9% over.", "cell": {"atoms": "In28 Ga28 Zn14 O98", "side_Å": 12.84, "film's_density_g/cm³": 5.88}, "site": "cell 3, site 80, an O that was chosen at random, apart from its cell's others", "cell's_gap_eV": {"r²SCAN": 1.36, "HSE06": 2.49, "DD-PBE0": 3.46, "HISS": 3.41, "HSE06, relaxed": 2.51}, "calculated_static_permittivity_in_the_correction": 12.5, "charges": [{"charge": "+1", "starting_structures": "63, of which 11 went to another place or bonding", "hydrogen_is": "a hydroxyl", "hydrogen": [{"nearest_O_Å": 0.994, "next_O_Å": 1.72, "between_those_O_Å": 2.7, "nearest_O's_metals": "Ga at 1.89 Å (4 O), In at 2.17 Å (6 O)", "Bader_charge_e": 0.62}], "from_the_chosen_site_Å": 1.74, "film's_change": {"furthest_move": "In by 1.59 Å", "move_over_0.5_Å": "1 In, 1 Zn and 2 O", "bonds_broken": "2 In–O and 1 Zn–O", "bonds_made": "2 In–O"}, "atoms_within_3.5_Å_xyz": "H 0.00 0.00 0.00; O -0.60 0.09 0.79; O 0.97 0.19 -1.40; Ga -2.33 0.58 0.19; In 0.66 1.26 2.10; O 0.37 2.63 0.12; Ga -0.28 -0.42 -2.65; Ga 1.57 1.98 -1.28; O -1.50 -1.55 -1.86; O 1.75 -0.52 2.22; O -2.11 1.35 -1.44; O 0.91 -2.90 -0.62; In -1.24 -2.95 -0.35; In 2.31 -1.65 -1.67; O -3.04 -0.99 0.80; O 2.98 1.66 0.09; Zn -0.98 2.92 -1.47", "H's_wavenumbers_cm⁻¹": [3140, 1192, 876], "formation_energy_eV": {"r²SCAN": -1.24, "HSE06": -1.01, "DD-PBE0": -0.6, "HISS": -0.66, "HSE06, relaxed": -0.98}, "of_which_the_images'_correction_in_r²SCAN_eV": 0.1, "to_add_for_a_free_energy_eV": {"for its H, against 0.05 bar of H₂": {"100 °C": 0.44}}}, {"charge": "0", "searched_without": "any start from the hydroxyl beside trapped electrons, which with one electron may be a form too, and the lowest", "starting_structures": "2, of which 1 gave electrons to the conduction band", "hydrogen_is": "H on metal", "hydrogen": [{"nearest_O_Å": 2.105, "its_metals": "Zn at 1.66 Å (4 O), Ga at 1.92 Å (4 O)", "Bader_charge_e": -0.22}], "from_the_chosen_site_Å": 2.61, "film's_change": {"furthest_move": "O by 2.19 Å", "move_over_0.5_Å": "2 O and 1 In", "bonds_broken": "3 In–O and 1 Ga–O", "bonds_made": "1 In–O, 1 Ga–O and 1 Zn–O"}, "formation_energy_eV": {"r²SCAN": 2.61, "HSE06": 2.93, "DD-PBE0": 2.98, "HISS": 3.16}}, {"charge": "−1", "searched_as": "H⁻ on metal", "starting_structures": "45, of which 10 went to another place or bonding and 12 gave electrons to the conduction band", "hydrogen_is": "H on metal", "hydrogen": [{"nearest_O_Å": 2.415, "its_metals": "Ga at 1.67 Å (4 O), Zn at 1.68 Å (4 O)", "Bader_charge_e": -0.46}], "from_the_chosen_site_Å": 2.49, "film's_change": {"furthest_move": "O by 2.23 Å", "move_over_0.5_Å": "2 O", "bonds_broken": "2 In–O, 1 Ga–O and 1 Zn–O", "bonds_made": "1 In–O, 2 Ga–O and 1 Zn–O"}, "atoms_within_3.5_Å_xyz": "H 0.00 0.00 0.00; Ga 0.94 -0.69 1.19; Zn -1.46 0.72 0.43; O 2.36 -0.48 -0.16; O -0.10 2.48 0.88; O -0.17 0.00 2.64; O 0.41 -2.50 0.92; O -2.04 0.87 -1.54; O -2.59 -0.90 0.76; O -1.49 -1.82 -1.77; In -0.75 -0.15 -2.91; Ga -0.79 -2.89 -0.51; In 0.55 2.96 -1.02; O 1.38 -0.63 -2.94; O 0.34 1.85 -2.87; O 2.46 -0.88 2.33", "H's_wavenumbers_cm⁻¹": [1672, 1148, 660], "highest_filled_Kohn–Sham_level_with_over_8%_on_H,_where_near_or_over_the_valence_edge_eV": {"r²SCAN": -1.05, "HSE06": -2.05, "DD-PBE0": -2.99, "HISS": -2.88, "HSE06, relaxed": -2.08}, "formation_energy_eV": {"r²SCAN": 1.61, "HSE06": 1.43, "DD-PBE0": 1.01, "HISS": 1.11, "HSE06, relaxed": 1.39}, "of_which_the_images'_correction_in_r²SCAN_eV": 0.11, "to_add_for_a_free_energy_eV": {"for its H, against 0.05 bar of H₂": {"100 °C": 0.33}}}, {"charge": "−1", "searched_as": "a hydroxyl beside two trapped electrons", "starting_structures": "97, of which 52 gave electrons to the conduction band, 18 went to another place or bonding and 1 trapped their charge elsewhere in the film. The structure given was relaxed from a minimum of another search in this cell", "hydrogen_is": "a hydroxyl", "hydrogen": [{"nearest_O_Å": 0.983, "next_O_Å": 1.89, "between_those_O_Å": 2.83, "nearest_O's_metals": "Ga at 1.92 Å (4 O), Zn at 1.95 Å (4 O)", "Bader_charge_e": 0.6}], "trapped_electrons": {"of_the_highest_filled_level": "In with 3 O has 22% (and gains 0.69 e), In with 5 O has 12% (and gains 0.33 e)", "closest_of_those_metals": "In–In at 2.93 Å, against 4.71 in the perfect film"}, "from_the_chosen_site_Å": 3.36, "film's_change": {"furthest_move": "In by 2.08 Å", "move_over_0.5_Å": "2 In, 2 O and 1 Zn", "bonds_broken": "3 In–O and 1 Zn–O", "bonds_made": "1 In–O, 1 Ga–O and 2 Zn–O"}, "atoms_within_3.5_Å_xyz": "H 0.00 0.00 0.00; O 0.69 -0.37 -0.60; O -1.24 0.11 1.42; Zn -0.54 -1.48 -1.64; Ga -0.38 1.79 1.50; O -0.12 2.42 -0.24; Ga 1.89 0.84 -1.50; In 2.35 -0.20 1.60; O 1.26 1.42 2.18; O -2.62 1.32 -0.91; O -1.44 -0.09 -2.84; In -0.90 -1.69 2.59; Zn -3.13 0.14 0.92; In -0.97 2.24 -2.19; O -1.99 -2.50 -0.90; O 3.11 1.30 -0.19; O 1.23 -1.51 2.76; O 1.08 1.87 -2.74", "H's_wavenumbers_cm⁻¹": [3380, 1115, 722], "trapped_electrons'_Kohn–Sham_level_eV": {"r²SCAN": -0.11, "HSE06": -0.59, "DD-PBE0": -1.42, "HISS": -1.01, "HSE06, relaxed": -0.77}, "formation_energy_eV": {"r²SCAN": 0.98, "HSE06": 0.68, "DD-PBE0": 0.3, "HISS": 0.44, "HSE06, relaxed": 0.63}, "of_which_the_images'_correction_in_r²SCAN_eV": 0.06, "to_add_for_a_free_energy_eV": {"for its H, against 0.05 bar of H₂": {"100 °C": 0.44}}, "relaxed_at_+1,_in_r²SCAN_at_the_lower_cutoff": {"over_the_form_given_at_+1_eV": 1.49, "film's_furthest_atom_from_its_first_place_Å": 1.7}}], "level_(+1/−1)_from_the_conduction_edge_eV": {"r²SCAN": 1.11, "HSE06": 0.85, "DD-PBE0": 0.45, "HISS": 0.55, "HSE06, relaxed": 0.8}, "that_level_with_each_form_at_−1_eV": {"searched as H⁻ on metal": {"r²SCAN": 1.42, "HSE06": 1.22, "DD-PBE0": 0.81, "HISS": 0.89, "HSE06, relaxed": 1.18}, "searched as a hydroxyl beside two trapped electrons": {"r²SCAN": 1.11, "HSE06": 0.85, "DD-PBE0": 0.45, "HISS": 0.55, "HSE06, relaxed": 0.8}}, "stable_charge_at_the_conduction_edge,_before_any_hop": {"r²SCAN": "+1", "HSE06": "+1", "DD-PBE0": "+1", "HISS": "+1", "HSE06, relaxed": "+1"}, "those_methods_agree_on_it": true, "notes": ["At charge 0, in relaxed HSE06, the electrons lie in the conduction band, so there is no value.", "At charge 0, the program warns of gap_may_close in relaxed HSE06.", "At charge 0, relaxing in HSE06 led to another structure, with a move of 1.8 Å, so that has no value.", "In the first form at −1, the film doesn't go back once the defect is undone, but in r²SCAN stays 0.75 eV over where it began.", "In the second form at −1, in r²SCAN, the highest filled level lies over the conduction edge or within 0.3 eV of it, so in a larger cell the band may take its electrons.", "In the second form at −1, the film doesn't go back once the defect is undone, but in r²SCAN stays 0.69 eV over where it began."], "note_on_the_runs": "A run of rough relaxations has up to four, with the time of all and the steps of the longest.", "run_times": ["rough r²SCAN relaxations of a search, in our DFT code, 33 runs (168 to 169 atoms): 45 to 564 s each on 8 vCPUs (AMD EPYC, Intel Xeon).", "relaxations with a learned potential, and not DFT, 2 runs (169 atoms): 8 to 9 s each on one shared H100.", "r²SCAN relaxation and single point, in our DFT code, 8 runs (168 to 169 atoms): 204 to 435 s each on 8 vCPUs (AMD EPYC, AMD EPYC 9755).", "single points in HSE06, DD-PBE0, HISS, with the search for lower states, in our DFT code, 4 runs (168 to 169 atoms): 41 to 174 s each on one H200.", "HSE06 relaxation and single point, in our DFT code, 3 runs (168 to 169 atoms): 24 to 71 s each on one H200.", "r²SCAN force constants by finite differences, in our DFT code, 3 runs (169 atoms): 265 to 1,203 s each on 8 vCPUs (AMD EPYC, AMD EPYC 9755).", "HSE06 relaxation and single point, in our DFT code, 2 runs (169 atoms): 23 to 25 s each on one H100.", "the molecule H₂ in each method, in our DFT code (2 atoms): 50 s on one H200.", "rough r²SCAN relaxations of a search, in our DFT code, 27 runs (168 to 169 atoms): 142 to 1,758 s each on 4 vCPUs (AMD EPYC, AMD EPYC 9755, Intel Xeon).", "single points in HSE06, DD-PBE0, HISS, with the search for lower states, in our DFT code (169 atoms): 47 s on one H100.", "single points in r²SCAN, HSE06, DD-PBE0, HISS, with the search for lower states, in our DFT code (168 atoms): 126 s on one H200.", "single points in HSE06, with the search for lower states, in our DFT code (168 atoms): 35 s on one H200."]}